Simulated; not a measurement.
{"series": "A molecule breaks one of a surface atom's bonds (the etchant: HF; the proton's relay: none; the surface: β-Si₃N₄(0001) with 6.0 NH₂ and 6.0 NH per nm²; the site: 1; the atom's end groups: (OH); the atom's bonds to the solid: 3; the kind of bond: one to the solid)", "what_changes": "the bond", "about": "These values are gathered from the members' own records, and the series may have further members that aren't given here. A pair of members is compared in the methods that have both. The methods disagree on it if two put it in opposite orders, each by more than any stated margin, and it's otherwise too close to tell if one is within that margin. Signs are counted likewise. A percentage is null where the mean size is within the margin. Agreement between methods doesn't show that they're right.", "quantities": [{"quantity": "the barrier from the lowest earlier minimum on the surface to the saddle, in eV", "methods_and_checks": [{"for": ["to *N (a back bond)"], "about": "Plane-wave PAW DFT on slabs in VASP 6.6.1, with no zero-point terms. A learned potential proposed the structures, r²SCAN+rVV10 converged them, and any other method is a single point on those. Where 17 saddles from the same search were set against experiments, mostly for small molecules on silicon and metals, r²SCAN+rVV10's energy from the gas was off by 0.38 eV on average (70% of their mean size), and too low in 16. Against seven measured activation energies of eliminations from silanes, halodisilanes and germanes in the gas, r²SCAN+rVV10 with zero-point terms was off by 0.18 eV on average (8%), and missed our mark on the changes between like reactions (0.28 eV off, or about 100% of their mean size). On those molecules ωB97M-V (7%) and CCSD(T) (5%) met our marks. The highest step of one atom's removal didn't predict the measured activation energies of eight whole etches of Si and SiO₂, and missed our mark. Three of those, all by halogens or their atoms, had a stage for which no path to a stable product was found, and the other five were off by 0.8 eV on average (about 80%). These checks, and any counts of repeated searches, are from calculations in our DFT code, another code. The quickest 26 of 28 steps that were searched afresh in both codes had the same sort of outcome, though in one a search found only a part of the path. Their r²SCAN+rVV10 barriers and other energies differed by a mean 0.018 eV (under 2%), and by at most 0.05 eV but for two reaction energies (0.13 and 0.28 eV), whose searches probably found different products. The other 2 weren't compared. RPBE has no dispersion term, so can put a state that dispersion binds, as it does a large adsorbed molecule, far too high. The methods' agreement is therefore also counted without it."}, {"for": ["to *NH (a back bond)"], "about": "Plane-wave PAW DFT on slabs in VASP 6.6.1, with no zero-point terms. A learned potential proposed the structures, r²SCAN+rVV10 converged them, and any other method is a single point on those. Where 17 saddles from the same search were set against experiments, mostly for small molecules on silicon and metals, r²SCAN+rVV10's energy from the gas was off by 0.38 eV on average (70% of their mean size), and too low in 16. Against seven measured activation energies of eliminations from silanes, halodisilanes and germanes in the gas, r²SCAN+rVV10 with zero-point terms was off by 0.18 eV on average (8%), and missed our mark on the changes between like reactions (0.28 eV off, or about 100% of their mean size). On those molecules ωB97M-V (7%) and CCSD(T) (5%) met our marks. The highest step of one atom's removal didn't predict the measured activation energies of eight whole etches of Si and SiO₂, and missed our mark. Three of those, all by halogens or their atoms, had a stage for which no path to a stable product was found, and the other five were off by 0.8 eV on average (about 80%). These checks, and any counts of repeated searches, are from calculations in our DFT code, another code. The quickest 26 of 28 steps that were searched afresh in both codes had the same sort of outcome, though in one a search found only a part of the path. Their r²SCAN+rVV10 barriers and other energies differed by a mean 0.018 eV (under 2%), and by at most 0.05 eV but for two reaction energies (0.13 and 0.28 eV), whose searches probably found different products. The other 2 weren't compared. RPBE has no dispersion term, so can put a state that dispersion binds, as it does a large adsorbed molecule, far too high. The methods' agreement is therefore also counted without it. A value “on a cluster” is a hybrid's on the slab, corrected to the named method on a cluster that is cut from it, and so isn't independent of that hybrid's."}], "members": [{"member": "to *N (a back bond)", "note": "Its own record lists a doubt. A proton is held on the way by the surface's own N and O, so the surface helps this path as a base or a relay would. The proton goes by way of an OH on the reacting atom itself, while a neighbouring NH holds that OH's own proton. ", "r²SCAN+rVV10": 1.6, "HSE06-D3(BJ)": 1.73, "rev-vdW-DF2": 1.66, "RPBE": 1.8}, {"member": "to *NH (a back bond)", "note": "Its own record lists a doubt. The bond may stay as a dative one, so this is an addition across it.", "r²SCAN+rVV10": 1.26, "CCSD(T) on a cluster": 1.44, "HSE06-D3(BJ)": 1.42, "rev-vdW-DF2": 1.27, "RPBE": 1.64, "ωB97M-V on a cluster": 1.35}], "agreement": {"margin": 0.03, "all methods but RPBE and CCSD(T) on a cluster and ωB97M-V on a cluster": {"on_each_member's_sign": {"agree": 2, "disagree": 0}, "on_each_pair's_order": {"agree": 1, "disagree": 0}}, "all methods": {"on_each_member's_sign": {"agree": 2, "disagree": 0}, "on_each_pair's_order": {"agree": 1, "disagree": 0}}, "HSE06-D3(BJ) against r²SCAN+rVV10": {"on_each_member's_sign": {"agree": 2, "disagree": 0}, "on_each_pair's_order": {"agree": 1, "disagree": 0}, "mean_difference": 0.145, "mean_absolute_difference_as_percent_of_the_mean_size": 10.1, "mean_absolute_difference_in_changes_between_members_as_percent_of_their_mean_size": 8.8}, "rev-vdW-DF2 against r²SCAN+rVV10": {"on_each_member's_sign": {"agree": 2, "disagree": 0}, "on_each_pair's_order": {"agree": 1, "disagree": 0}, "mean_difference": 0.035, "mean_absolute_difference_as_percent_of_the_mean_size": 2.4, "mean_absolute_difference_in_changes_between_members_as_percent_of_their_mean_size": 14.7}, "RPBE against r²SCAN+rVV10": {"on_each_member's_sign": {"agree": 2, "disagree": 0}, "on_each_pair's_order": {"agree": 1, "disagree": 0}, "mean_difference": 0.29, "mean_absolute_difference_as_percent_of_the_mean_size": 20.3, "mean_absolute_difference_in_changes_between_members_as_percent_of_their_mean_size": 52.9}}}, {"quantity": "the largest rise on the whole way from the reactants to the products, any desorption included, in eV", "methods_and_checks": [{"for": ["to *N (a back bond)"], "about": "Plane-wave PAW DFT on slabs in VASP 6.6.1, with no zero-point terms. A learned potential proposed the structures, r²SCAN+rVV10 converged them, and any other method is a single point on those. Where 17 saddles from the same search were set against experiments, mostly for small molecules on silicon and metals, r²SCAN+rVV10's energy from the gas was off by 0.38 eV on average (70% of their mean size), and too low in 16. Against seven measured activation energies of eliminations from silanes, halodisilanes and germanes in the gas, r²SCAN+rVV10 with zero-point terms was off by 0.18 eV on average (8%), and missed our mark on the changes between like reactions (0.28 eV off, or about 100% of their mean size). On those molecules ωB97M-V (7%) and CCSD(T) (5%) met our marks. The highest step of one atom's removal didn't predict the measured activation energies of eight whole etches of Si and SiO₂, and missed our mark. Three of those, all by halogens or their atoms, had a stage for which no path to a stable product was found, and the other five were off by 0.8 eV on average (about 80%). These checks, and any counts of repeated searches, are from calculations in our DFT code, another code. The quickest 26 of 28 steps that were searched afresh in both codes had the same sort of outcome, though in one a search found only a part of the path. Their r²SCAN+rVV10 barriers and other energies differed by a mean 0.018 eV (under 2%), and by at most 0.05 eV but for two reaction energies (0.13 and 0.28 eV), whose searches probably found different products. The other 2 weren't compared. RPBE has no dispersion term, so can put a state that dispersion binds, as it does a large adsorbed molecule, far too high. The methods' agreement is therefore also counted without it."}, {"for": ["to *NH (a back bond)"], "about": "Plane-wave PAW DFT on slabs in VASP 6.6.1, with no zero-point terms. A learned potential proposed the structures, r²SCAN+rVV10 converged them, and any other method is a single point on those. Where 17 saddles from the same search were set against experiments, mostly for small molecules on silicon and metals, r²SCAN+rVV10's energy from the gas was off by 0.38 eV on average (70% of their mean size), and too low in 16. Against seven measured activation energies of eliminations from silanes, halodisilanes and germanes in the gas, r²SCAN+rVV10 with zero-point terms was off by 0.18 eV on average (8%), and missed our mark on the changes between like reactions (0.28 eV off, or about 100% of their mean size). On those molecules ωB97M-V (7%) and CCSD(T) (5%) met our marks. The highest step of one atom's removal didn't predict the measured activation energies of eight whole etches of Si and SiO₂, and missed our mark. Three of those, all by halogens or their atoms, had a stage for which no path to a stable product was found, and the other five were off by 0.8 eV on average (about 80%). These checks, and any counts of repeated searches, are from calculations in our DFT code, another code. The quickest 26 of 28 steps that were searched afresh in both codes had the same sort of outcome, though in one a search found only a part of the path. Their r²SCAN+rVV10 barriers and other energies differed by a mean 0.018 eV (under 2%), and by at most 0.05 eV but for two reaction energies (0.13 and 0.28 eV), whose searches probably found different products. The other 2 weren't compared. RPBE has no dispersion term, so can put a state that dispersion binds, as it does a large adsorbed molecule, far too high. The methods' agreement is therefore also counted without it. A value “on a cluster” is a hybrid's on the slab, corrected to the named method on a cluster that is cut from it, and so isn't independent of that hybrid's."}], "members": [{"member": "to *N (a back bond)", "note": "Its own record lists a doubt. A proton is held on the way by the surface's own N and O, so the surface helps this path as a base or a relay would. The proton goes by way of an OH on the reacting atom itself, while a neighbouring NH holds that OH's own proton. ", "r²SCAN+rVV10": 1.6, "HSE06-D3(BJ)": 1.73, "rev-vdW-DF2": 1.66, "RPBE": 1.8}, {"member": "to *NH (a back bond)", "note": "Its own record lists a doubt. The bond may stay as a dative one, so this is an addition across it.", "r²SCAN+rVV10": 1.26, "CCSD(T) on a cluster": 1.44, "HSE06-D3(BJ)": 1.42, "rev-vdW-DF2": 1.27, "RPBE": 1.64, "ωB97M-V on a cluster": 1.35}], "agreement": {"margin": 0.03, "all methods but RPBE and CCSD(T) on a cluster and ωB97M-V on a cluster": {"on_each_member's_sign": {"agree": 2, "disagree": 0}, "on_each_pair's_order": {"agree": 1, "disagree": 0}}, "all methods": {"on_each_member's_sign": {"agree": 2, "disagree": 0}, "on_each_pair's_order": {"agree": 1, "disagree": 0}}, "HSE06-D3(BJ) against r²SCAN+rVV10": {"on_each_member's_sign": {"agree": 2, "disagree": 0}, "on_each_pair's_order": {"agree": 1, "disagree": 0}, "mean_difference": 0.145, "mean_absolute_difference_as_percent_of_the_mean_size": 10.1, "mean_absolute_difference_in_changes_between_members_as_percent_of_their_mean_size": 8.8}, "rev-vdW-DF2 against r²SCAN+rVV10": {"on_each_member's_sign": {"agree": 2, "disagree": 0}, "on_each_pair's_order": {"agree": 1, "disagree": 0}, "mean_difference": 0.035, "mean_absolute_difference_as_percent_of_the_mean_size": 2.4, "mean_absolute_difference_in_changes_between_members_as_percent_of_their_mean_size": 14.7}, "RPBE against r²SCAN+rVV10": {"on_each_member's_sign": {"agree": 2, "disagree": 0}, "on_each_pair's_order": {"agree": 1, "disagree": 0}, "mean_difference": 0.29, "mean_absolute_difference_as_percent_of_the_mean_size": 20.3, "mean_absolute_difference_in_changes_between_members_as_percent_of_their_mean_size": 52.9}}}, {"quantity": "the saddle's energy from the gas, in eV", "methods_and_checks": [{"for": ["to *N (a back bond)"], "about": "Plane-wave PAW DFT on slabs in VASP 6.6.1, with no zero-point terms. A learned potential proposed the structures, r²SCAN+rVV10 converged them, and any other method is a single point on those. Where 17 saddles from the same search were set against experiments, mostly for small molecules on silicon and metals, r²SCAN+rVV10's energy from the gas was off by 0.38 eV on average (70% of their mean size), and too low in 16. Against seven measured activation energies of eliminations from silanes, halodisilanes and germanes in the gas, r²SCAN+rVV10 with zero-point terms was off by 0.18 eV on average (8%), and missed our mark on the changes between like reactions (0.28 eV off, or about 100% of their mean size). On those molecules ωB97M-V (7%) and CCSD(T) (5%) met our marks. The highest step of one atom's removal didn't predict the measured activation energies of eight whole etches of Si and SiO₂, and missed our mark. Three of those, all by halogens or their atoms, had a stage for which no path to a stable product was found, and the other five were off by 0.8 eV on average (about 80%). These checks, and any counts of repeated searches, are from calculations in our DFT code, another code. The quickest 26 of 28 steps that were searched afresh in both codes had the same sort of outcome, though in one a search found only a part of the path. Their r²SCAN+rVV10 barriers and other energies differed by a mean 0.018 eV (under 2%), and by at most 0.05 eV but for two reaction energies (0.13 and 0.28 eV), whose searches probably found different products. The other 2 weren't compared. RPBE has no dispersion term, so can put a state that dispersion binds, as it does a large adsorbed molecule, far too high. The methods' agreement is therefore also counted without it."}, {"for": ["to *NH (a back bond)"], "about": "Plane-wave PAW DFT on slabs in VASP 6.6.1, with no zero-point terms. A learned potential proposed the structures, r²SCAN+rVV10 converged them, and any other method is a single point on those. Where 17 saddles from the same search were set against experiments, mostly for small molecules on silicon and metals, r²SCAN+rVV10's energy from the gas was off by 0.38 eV on average (70% of their mean size), and too low in 16. Against seven measured activation energies of eliminations from silanes, halodisilanes and germanes in the gas, r²SCAN+rVV10 with zero-point terms was off by 0.18 eV on average (8%), and missed our mark on the changes between like reactions (0.28 eV off, or about 100% of their mean size). On those molecules ωB97M-V (7%) and CCSD(T) (5%) met our marks. The highest step of one atom's removal didn't predict the measured activation energies of eight whole etches of Si and SiO₂, and missed our mark. Three of those, all by halogens or their atoms, had a stage for which no path to a stable product was found, and the other five were off by 0.8 eV on average (about 80%). These checks, and any counts of repeated searches, are from calculations in our DFT code, another code. The quickest 26 of 28 steps that were searched afresh in both codes had the same sort of outcome, though in one a search found only a part of the path. Their r²SCAN+rVV10 barriers and other energies differed by a mean 0.018 eV (under 2%), and by at most 0.05 eV but for two reaction energies (0.13 and 0.28 eV), whose searches probably found different products. The other 2 weren't compared. RPBE has no dispersion term, so can put a state that dispersion binds, as it does a large adsorbed molecule, far too high. The methods' agreement is therefore also counted without it. A value “on a cluster” is a hybrid's on the slab, corrected to the named method on a cluster that is cut from it, and so isn't independent of that hybrid's."}], "members": [{"member": "to *N (a back bond)", "note": "Its own record lists a doubt. A proton is held on the way by the surface's own N and O, so the surface helps this path as a base or a relay would. The proton goes by way of an OH on the reacting atom itself, while a neighbouring NH holds that OH's own proton. ", "r²SCAN+rVV10": 0.86, "HSE06-D3(BJ)": 1.06, "rev-vdW-DF2": 0.98, "RPBE": 1.36}, {"member": "to *NH (a back bond)", "note": "Its own record lists a doubt. The bond may stay as a dative one, so this is an addition across it.", "r²SCAN+rVV10": 0.53, "CCSD(T) on a cluster": 0.83, "HSE06-D3(BJ)": 0.74, "rev-vdW-DF2": 0.58, "RPBE": 1.2, "ωB97M-V on a cluster": 0.7}], "agreement": {"margin": 0.03, "all methods but RPBE and CCSD(T) on a cluster and ωB97M-V on a cluster": {"on_each_member's_sign": {"agree": 2, "disagree": 0}, "on_each_pair's_order": {"agree": 1, "disagree": 0}}, "all methods": {"on_each_member's_sign": {"agree": 2, "disagree": 0}, "on_each_pair's_order": {"agree": 1, "disagree": 0}}, "HSE06-D3(BJ) against r²SCAN+rVV10": {"on_each_member's_sign": {"agree": 2, "disagree": 0}, "on_each_pair's_order": {"agree": 1, "disagree": 0}, "mean_difference": 0.205, "mean_absolute_difference_as_percent_of_the_mean_size": 29.5, "mean_absolute_difference_in_changes_between_members_as_percent_of_their_mean_size": 3.0}, "rev-vdW-DF2 against r²SCAN+rVV10": {"on_each_member's_sign": {"agree": 2, "disagree": 0}, "on_each_pair's_order": {"agree": 1, "disagree": 0}, "mean_difference": 0.085, "mean_absolute_difference_as_percent_of_the_mean_size": 12.2, "mean_absolute_difference_in_changes_between_members_as_percent_of_their_mean_size": 21.2}, "RPBE against r²SCAN+rVV10": {"on_each_member's_sign": {"agree": 2, "disagree": 0}, "on_each_pair's_order": {"agree": 1, "disagree": 0}, "mean_difference": 0.585, "mean_absolute_difference_as_percent_of_the_mean_size": 84.2, "mean_absolute_difference_in_changes_between_members_as_percent_of_their_mean_size": 51.5}}}, {"quantity": "the adsorption energy, in eV", "methods_and_checks": [{"for": ["to *N (a back bond)"], "about": "Plane-wave PAW DFT on slabs in VASP 6.6.1, with no zero-point terms. A learned potential proposed the structures, r²SCAN+rVV10 converged them, and any other method is a single point on those. Where 17 saddles from the same search were set against experiments, mostly for small molecules on silicon and metals, r²SCAN+rVV10's energy from the gas was off by 0.38 eV on average (70% of their mean size), and too low in 16. Against seven measured activation energies of eliminations from silanes, halodisilanes and germanes in the gas, r²SCAN+rVV10 with zero-point terms was off by 0.18 eV on average (8%), and missed our mark on the changes between like reactions (0.28 eV off, or about 100% of their mean size). On those molecules ωB97M-V (7%) and CCSD(T) (5%) met our marks. The highest step of one atom's removal didn't predict the measured activation energies of eight whole etches of Si and SiO₂, and missed our mark. Three of those, all by halogens or their atoms, had a stage for which no path to a stable product was found, and the other five were off by 0.8 eV on average (about 80%). These checks, and any counts of repeated searches, are from calculations in our DFT code, another code. The quickest 26 of 28 steps that were searched afresh in both codes had the same sort of outcome, though in one a search found only a part of the path. Their r²SCAN+rVV10 barriers and other energies differed by a mean 0.018 eV (under 2%), and by at most 0.05 eV but for two reaction energies (0.13 and 0.28 eV), whose searches probably found different products. The other 2 weren't compared. RPBE has no dispersion term, so can put a state that dispersion binds, as it does a large adsorbed molecule, far too high. The methods' agreement is therefore also counted without it."}, {"for": ["to *NH (a back bond)"], "about": "Plane-wave PAW DFT on slabs in VASP 6.6.1, with no zero-point terms. A learned potential proposed the structures, r²SCAN+rVV10 converged them, and any other method is a single point on those. Where 17 saddles from the same search were set against experiments, mostly for small molecules on silicon and metals, r²SCAN+rVV10's energy from the gas was off by 0.38 eV on average (70% of their mean size), and too low in 16. Against seven measured activation energies of eliminations from silanes, halodisilanes and germanes in the gas, r²SCAN+rVV10 with zero-point terms was off by 0.18 eV on average (8%), and missed our mark on the changes between like reactions (0.28 eV off, or about 100% of their mean size). On those molecules ωB97M-V (7%) and CCSD(T) (5%) met our marks. The highest step of one atom's removal didn't predict the measured activation energies of eight whole etches of Si and SiO₂, and missed our mark. Three of those, all by halogens or their atoms, had a stage for which no path to a stable product was found, and the other five were off by 0.8 eV on average (about 80%). These checks, and any counts of repeated searches, are from calculations in our DFT code, another code. The quickest 26 of 28 steps that were searched afresh in both codes had the same sort of outcome, though in one a search found only a part of the path. Their r²SCAN+rVV10 barriers and other energies differed by a mean 0.018 eV (under 2%), and by at most 0.05 eV but for two reaction energies (0.13 and 0.28 eV), whose searches probably found different products. The other 2 weren't compared. RPBE has no dispersion term, so can put a state that dispersion binds, as it does a large adsorbed molecule, far too high. The methods' agreement is therefore also counted without it. A value “on a cluster” is a hybrid's on the slab, corrected to the named method on a cluster that is cut from it, and so isn't independent of that hybrid's."}], "members": [{"member": "to *N (a back bond)", "note": "Its own record lists a doubt.", "r²SCAN+rVV10": -0.73, "HSE06-D3(BJ)": -0.68, "rev-vdW-DF2": -0.69, "RPBE": -0.44}, {"member": "to *NH (a back bond)", "note": "Its own record lists a doubt. The bond may stay as a dative one, so this is an addition across it.", "r²SCAN+rVV10": -0.73, "CCSD(T) on a cluster": -0.62, "HSE06-D3(BJ)": -0.67, "rev-vdW-DF2": -0.69, "RPBE": -0.44, "ωB97M-V on a cluster": -0.65}], "agreement": {"margin": 0.03, "all methods but RPBE and CCSD(T) on a cluster and ωB97M-V on a cluster": {"on_each_member's_sign": {"agree": 2, "disagree": 0}, "on_each_pair's_order": {"agree": 0, "disagree": 0, "too_close_to_tell": 1}}, "all methods": {"on_each_member's_sign": {"agree": 2, "disagree": 0}, "on_each_pair's_order": {"agree": 0, "disagree": 0, "too_close_to_tell": 1}}, "HSE06-D3(BJ) against r²SCAN+rVV10": {"on_each_member's_sign": {"agree": 2, "disagree": 0}, "on_each_pair's_order": {"agree": 0, "disagree": 0, "too_close_to_tell": 1}, "mean_difference": 0.055, "mean_absolute_difference_as_percent_of_the_mean_size": 7.5, "mean_absolute_difference_in_changes_between_members_as_percent_of_their_mean_size": null}, "rev-vdW-DF2 against r²SCAN+rVV10": {"on_each_member's_sign": {"agree": 2, "disagree": 0}, "on_each_pair's_order": {"agree": 0, "disagree": 0, "too_close_to_tell": 1}, "mean_difference": 0.04, "mean_absolute_difference_as_percent_of_the_mean_size": 5.5, "mean_absolute_difference_in_changes_between_members_as_percent_of_their_mean_size": null}, "RPBE against r²SCAN+rVV10": {"on_each_member's_sign": {"agree": 2, "disagree": 0}, "on_each_pair's_order": {"agree": 0, "disagree": 0, "too_close_to_tell": 1}, "mean_difference": 0.29, "mean_absolute_difference_as_percent_of_the_mean_size": 39.7, "mean_absolute_difference_in_changes_between_members_as_percent_of_their_mean_size": null}}}, {"quantity": "the reaction energy, in eV", "methods_and_checks": [{"for": ["to *N (a back bond)"], "about": "Plane-wave PAW DFT on slabs in VASP 6.6.1, with no zero-point terms. A learned potential proposed the structures, r²SCAN+rVV10 converged them, and any other method is a single point on those. Where 17 saddles from the same search were set against experiments, mostly for small molecules on silicon and metals, r²SCAN+rVV10's energy from the gas was off by 0.38 eV on average (70% of their mean size), and too low in 16. Against seven measured activation energies of eliminations from silanes, halodisilanes and germanes in the gas, r²SCAN+rVV10 with zero-point terms was off by 0.18 eV on average (8%), and missed our mark on the changes between like reactions (0.28 eV off, or about 100% of their mean size). On those molecules ωB97M-V (7%) and CCSD(T) (5%) met our marks. The highest step of one atom's removal didn't predict the measured activation energies of eight whole etches of Si and SiO₂, and missed our mark. Three of those, all by halogens or their atoms, had a stage for which no path to a stable product was found, and the other five were off by 0.8 eV on average (about 80%). These checks, and any counts of repeated searches, are from calculations in our DFT code, another code. The quickest 26 of 28 steps that were searched afresh in both codes had the same sort of outcome, though in one a search found only a part of the path. Their r²SCAN+rVV10 barriers and other energies differed by a mean 0.018 eV (under 2%), and by at most 0.05 eV but for two reaction energies (0.13 and 0.28 eV), whose searches probably found different products. The other 2 weren't compared. RPBE has no dispersion term, so can put a state that dispersion binds, as it does a large adsorbed molecule, far too high. The methods' agreement is therefore also counted without it."}, {"for": ["to *NH (a back bond)"], "about": "Plane-wave PAW DFT on slabs in VASP 6.6.1, with no zero-point terms. A learned potential proposed the structures, r²SCAN+rVV10 converged them, and any other method is a single point on those. Where 17 saddles from the same search were set against experiments, mostly for small molecules on silicon and metals, r²SCAN+rVV10's energy from the gas was off by 0.38 eV on average (70% of their mean size), and too low in 16. Against seven measured activation energies of eliminations from silanes, halodisilanes and germanes in the gas, r²SCAN+rVV10 with zero-point terms was off by 0.18 eV on average (8%), and missed our mark on the changes between like reactions (0.28 eV off, or about 100% of their mean size). On those molecules ωB97M-V (7%) and CCSD(T) (5%) met our marks. The highest step of one atom's removal didn't predict the measured activation energies of eight whole etches of Si and SiO₂, and missed our mark. Three of those, all by halogens or their atoms, had a stage for which no path to a stable product was found, and the other five were off by 0.8 eV on average (about 80%). These checks, and any counts of repeated searches, are from calculations in our DFT code, another code. The quickest 26 of 28 steps that were searched afresh in both codes had the same sort of outcome, though in one a search found only a part of the path. Their r²SCAN+rVV10 barriers and other energies differed by a mean 0.018 eV (under 2%), and by at most 0.05 eV but for two reaction energies (0.13 and 0.28 eV), whose searches probably found different products. The other 2 weren't compared. RPBE has no dispersion term, so can put a state that dispersion binds, as it does a large adsorbed molecule, far too high. The methods' agreement is therefore also counted without it. A value “on a cluster” is a hybrid's on the slab, corrected to the named method on a cluster that is cut from it, and so isn't independent of that hybrid's."}], "members": [{"member": "to *N (a back bond)", "note": "Its own record lists a doubt. ", "r²SCAN+rVV10": -0.46, "HSE06-D3(BJ)": -0.25, "rev-vdW-DF2": -0.31, "RPBE": 0.0}, {"member": "to *NH (a back bond)", "note": "Its own record lists a doubt. The bond may stay as a dative one, so this is an addition across it. It's to the lowest product found. The path's own is +0.33 eV in r²SCAN+rVV10. ", "r²SCAN+rVV10": 0.26, "HSE06-D3(BJ)": 0.46, "rev-vdW-DF2": 0.35, "RPBE": 0.87}], "agreement": {"margin": 0.03, "all methods but RPBE": {"on_each_member's_sign": {"agree": 2, "disagree": 0}, "on_each_pair's_order": {"agree": 1, "disagree": 0}}, "all methods": {"on_each_member's_sign": {"agree": 1, "disagree": 0, "too_close_to_tell": 1}, "on_each_pair's_order": {"agree": 1, "disagree": 0}}, "HSE06-D3(BJ) against r²SCAN+rVV10": {"on_each_member's_sign": {"agree": 2, "disagree": 0}, "on_each_pair's_order": {"agree": 1, "disagree": 0}, "mean_difference": 0.205, "mean_absolute_difference_as_percent_of_the_mean_size": 56.9, "mean_absolute_difference_in_changes_between_members_as_percent_of_their_mean_size": 1.4}, "rev-vdW-DF2 against r²SCAN+rVV10": {"on_each_member's_sign": {"agree": 2, "disagree": 0}, "on_each_pair's_order": {"agree": 1, "disagree": 0}, "mean_difference": 0.12, "mean_absolute_difference_as_percent_of_the_mean_size": 33.3, "mean_absolute_difference_in_changes_between_members_as_percent_of_their_mean_size": 8.3}, "RPBE against r²SCAN+rVV10": {"on_each_member's_sign": {"agree": 1, "disagree": 0, "too_close_to_tell": 1}, "on_each_pair's_order": {"agree": 1, "disagree": 0}, "mean_difference": 0.535, "mean_absolute_difference_as_percent_of_the_mean_size": 148.6, "mean_absolute_difference_in_changes_between_members_as_percent_of_their_mean_size": 20.8}}}]}